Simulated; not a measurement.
{"material": "amorphous Si₇₄N₁₇H₉ at 2.413 g/cm³", "family": "covalent amorphous films", "design": {"base": "Si", "second": "H", "second_percent": 9, "third": "N", "third_percent": 17, "fourth": null, "fourth_percent": 0, "packing": 99}, "nominal_atomic_percent": {"H": 9.0, "N": 17.0, "Si": 74.0}, "method": "One cell of this glass, which learned potentials quenched from the melt and DFT then relaxed. One cell's values scatter about the glass's. Springs hindered gas molecules from forming while it was hot, and where there is Si they also hinder any O from bonding to C or H. The density is an input. So fast a quench leaves far more dangling bonds than a real film has, and the composition may really crystallise or unmix. VASP then calculated the cells in r²SCAN+rVV10 at one k-point, without spin. A cell counts as relaxed if no force is over 0.15 eV/Å. A learned potential proposes how the ions follow a strain or a field, and directions in which it slides are pinned. That can leave one cell's modulus a fifth too high. The moduli are Voigt's averages, an upper bound. Neighbours are counted within 0.4 Å of the sum of their covalent radii but not across four-membered rings, and their means are over the atoms other than hydrogen. The mean bond length averages each kind of bond's median, and leaves out bonds to hydrogen. The formation energy is from the elements' crystals and molecules, whose runs had their own cutoff and k-meshes, with no correction. The electrons' responses are plain r²SCAN's. The spectrum is of independent electrons on a finer mesh, with the empty bands raised by HSE06's shift. The index is at 633 nm, from ε∞ in a finite field, with that spectrum's dispersion. A defect's absorption can pull a cell's index below √ε∞.", "check_against_measurements": {"summary": "Against measurements on deposited films, at their measured densities, this method's mean error, and its root-mean-square error in a change, were: Young's modulus 15% high and 31% (9 cases, and 4 with no value); index 31% high and 76% (10 cases, and 7 with no value); dielectric constant κ 4% low and 23% (13 cases, and 1 with no value). Over amorphous materials of all sorts, they were 1% high and 2% for 50 bond lengths, and 1% high and 13% for 53 coordination numbers. The index did no better than predicting no change. No formation energy or thermal conductivity was compared.", "properties": {"Young's modulus": {"bar": "missed, with an error in a change of 31%, against a bar of 22% and 143% for predicting no change", "least_change_taken_as_resolved": "37%"}, "dielectric constant κ": {"bar": "missed, with an error in a change of 23%, against a bar of 15% and 40% for predicting no change", "least_change_taken_as_resolved": "27%"}, "mean bond length": {"bar": "missed, with an error in a change of 2.7% among films, against a bar of 2% and 22% for predicting no change", "least_change_taken_as_resolved": "4%"}, "mean coordination number": {"bar": "missed, with an error in a change of 13% (15% among films), against a bar of 10% and 69% for predicting no change", "least_change_taken_as_resolved": "17%"}}, "failed": {"refractive index": "an error in a change of 76%, against a bar of 3.5% and 18% for predicting no change"}}, "atoms_in_the_cell": {"H": 9, "N": 19, "Si": 80}, "density_g_per_cm3": 2.413, "youngs_modulus_gpa": 121.23, "mean_coordination": 3.788, "mean_bond_length_angstrom": 2.177, "formation_energy_ev_per_atom": -0.1, "pressure_gpa": -0.169, "bulk_modulus_gpa": 81.848, "shear_modulus_gpa": 48.371, "hse06_gap_between_levels_at_gamma_ev": 0.43, "failures": ["It gave no response to a field. Its gap in r²SCAN is under 0.25 eV, which is too narrow for a finite field."], "structure_from_the_learned_potential": {"cubic_cell_side_angstrom": 12.017, "positions_angstrom": {"H": [[5.997, 0.402, 7.535], [3.555, 1.705, 6.565], [7.199, 6.704, 7.067], [4.682, 0.873, 1.874], [10.926, 6.589, 2.17], [6.274, 2.915, 5.929], [4.278, 8.288, 6.452], [7.501, 1.418, 5.09], [4.682, 2.981, 7.7]], "N": [[8.11, 8.487, 10.001], [8.765, 10.535, 8.15], [10.069, 0.958, 5.694], [6.5, 8.305, 4.192], [6.595, 10.036, 6.501], [8.763, 9.477, 2.739], [0.029, 11.176, 5.074], [4.076, 10.648, 7.542], [9.555, 0.139, 3.105], [6.972, 11.158, 3.948], [4.978, 0.902, 4.476], [2.001, 9.444, 6.019], [6.991, 1.758, 2.608], [11.908, 1.575, 3.793], [9.332, 2.997, 3.793], [2.535, 0.449, 4.479], [6.309, 10.587, 9.348], [4.437, 10.186, 4.794], [9.225, 10.364, 5.365]], "Si": [[5.438, 11.205, 10.757], [0.395, 2.012, 10.746], [9.827, 4.361, 4.858], [4.223, 10.917, 1.81], [2.321, 3.517, 1.904], [10.971, 2.256, 0.761], [0.154, 4.549, 4.428], [5.007, 5.783, 6.54], [9.407, 6.745, 4.701], [6.623, 0.849, 4.064], [2.736, 10.993, 8.631], [3.25, 3.882, 4.207], [11.279, 11.842, 10.125], [11.299, 4.785, 8.105], [6.49, 5.14, 2.888], [4.727, 6.807, 8.678], [8.704, 9.848, 1.006], [1.083, 6.227, 10.212], [11.688, 7.842, 11.301], [5.819, 8.148, 0.15], [0.331, 11.021, 1.188], [10.496, 10.835, 8.133], [1.506, 9.2, 7.715], [3.89, 2.647, 10.163], [11.755, 4.27, 10.289], [0.899, 9.231, 2.527], [3.532, 8.302, 11.892], [7.988, 10.202, 9.655], [2.485, 11.921, 0.571], [0.884, 1.79, 7.037], [8.666, 10.821, 3.786], [8.606, 5.645, 11.864], [2.398, 7.155, 8.453], [5.879, 3.662, 7.148], [8.0, 2.079, 10.572], [0.736, 9.618, 4.814], [7.657, 3.668, 8.708], [3.679, 9.614, 6.193], [5.649, 1.931, 1.463], [3.057, 10.393, 10.845], [11.327, 8.648, 7.644], [11.447, 7.816, 5.405], [2.092, 5.809, 1.655], [6.314, 10.367, 0.708], [5.769, 10.97, 7.728], [8.284, 9.7, 6.699], [10.174, 6.801, 8.371], [2.434, 2.171, 11.959], [7.262, 6.749, 1.401], [4.662, 3.831, 2.351], [8.538, 7.338, 6.786], [3.118, 8.89, 2.057], [9.099, 11.947, 11.015], [2.949, 6.114, 11.556], [3.607, 1.757, 5.079], [0.501, 10.057, 11.102], [1.374, 6.541, 4.841], [3.273, 6.962, 3.381], [5.762, 1.529, 11.106], [0.123, 7.218, 1.547], [6.123, 9.901, 4.819], [3.956, 11.608, 3.954], [6.57, 7.589, 10.041], [8.026, 3.175, 2.623], [0.953, 4.064, 6.586], [10.554, 11.333, 5.902], [10.524, 1.711, 7.201], [0.894, 0.651, 4.903], [5.515, 6.785, 4.374], [6.928, 5.288, 10.292], [10.172, 0.036, 1.421], [10.171, 1.47, 4.064], [8.965, 3.379, 0.372], [4.546, 4.975, 10.255], [9.462, 3.766, 7.184], [2.138, 1.309, 8.993], [7.99, 7.996, 3.225], [2.629, 5.675, 6.634], [9.465, 7.403, 10.491], [0.248, 2.908, 2.722]]}}, "structure_relaxed_by_dft": {"cubic_cell_side_angstrom": 12.017, "positions_angstrom": {"H": [[5.966, 0.422, 7.522], [3.607, 1.706, 6.573], [7.201, 6.761, 7.105], [4.605, 0.927, 1.888], [10.954, 6.556, 2.102], [6.38, 2.89, 5.93], [4.287, 8.237, 6.39], [7.499, 1.375, 5.119], [4.75, 2.901, 7.685]], "N": [[8.119, 8.521, 10.056], [8.758, 10.552, 8.166], [10.061, 0.978, 5.675], [6.511, 8.282, 4.212], [6.599, 10.05, 6.497], [8.773, 9.435, 2.756], [0.029, 11.19, 5.091], [4.081, 10.601, 7.521], [9.55, 0.138, 3.068], [6.978, 11.135, 3.921], [4.977, 0.867, 4.465], [2.007, 9.436, 5.986], [6.966, 1.756, 2.624], [11.901, 1.585, 3.779], [9.304, 3.009, 3.779], [2.532, 0.45, 4.483], [6.302, 10.611, 9.358], [4.444, 10.173, 4.77], [9.221, 10.385, 5.365]], "Si": [[5.444, 11.249, 10.767], [0.355, 2.056, 10.687], [9.822, 4.349, 4.87], [4.115, 10.89, 1.804], [2.326, 3.51, 1.867], [10.991, 2.353, 0.745], [0.15, 4.552, 4.449], [5.055, 5.751, 6.555], [9.426, 6.738, 4.758], [6.624, 0.826, 4.071], [2.727, 10.948, 8.59], [3.143, 3.862, 4.236], [11.245, 11.902, 10.084], [11.311, 4.81, 8.137], [6.49, 5.184, 2.87], [4.748, 6.789, 8.661], [8.465, 9.483, 1.028], [1.119, 6.216, 10.167], [11.797, 7.878, 11.274], [5.757, 8.11, 0.135], [0.294, 11.061, 1.252], [10.5, 10.812, 8.133], [1.516, 9.14, 7.682], [3.901, 2.649, 10.141], [11.684, 4.333, 10.352], [0.881, 9.241, 2.533], [3.465, 8.29, 11.861], [7.992, 10.23, 9.68], [2.424, 11.936, 0.548], [0.911, 1.814, 7.024], [8.673, 10.815, 3.767], [8.663, 5.672, 11.878], [2.422, 7.118, 8.421], [5.934, 3.623, 7.147], [8.016, 2.047, 10.642], [0.73, 9.633, 4.806], [7.688, 3.639, 8.743], [3.691, 9.572, 6.158], [5.604, 1.944, 1.496], [3.083, 10.384, 10.808], [11.33, 8.645, 7.635], [11.466, 7.832, 5.397], [2.14, 5.813, 1.624], [6.177, 10.347, 0.73], [5.762, 10.979, 7.718], [8.283, 9.714, 6.71], [10.188, 6.82, 8.398], [2.399, 2.187, 11.898], [7.282, 6.788, 1.37], [4.655, 3.841, 2.437], [8.543, 7.363, 6.823], [3.076, 8.85, 2.033], [9.11, 11.865, 11.156], [2.98, 6.09, 11.518], [3.627, 1.748, 5.084], [0.502, 10.169, 11.146], [1.387, 6.53, 4.838], [3.269, 6.957, 3.387], [5.75, 1.552, 11.15], [0.159, 7.217, 1.528], [6.129, 9.893, 4.812], [3.934, 11.595, 3.945], [6.574, 7.601, 10.03], [7.985, 3.183, 2.619], [0.94, 4.085, 6.61], [10.548, 11.351, 5.91], [10.58, 1.785, 7.124], [0.887, 0.669, 4.897], [5.513, 6.773, 4.398], [6.985, 5.311, 10.295], [10.221, 0.184, 1.395], [10.157, 1.477, 4.035], [8.942, 3.412, 0.405], [4.606, 4.964, 10.256], [9.471, 3.799, 7.204], [2.16, 1.288, 8.956], [8.009, 7.949, 3.293], [2.67, 5.637, 6.588], [9.507, 7.448, 10.514], [0.25, 2.942, 2.738]]}}, "run_times": ["melt and quenches on learned NEPs in LAMMPS, and an anneal on PET-MAD-S 1.6, 6 runs (107 to 108 atoms): 4,095 to 4,247 s each on 4 vCPUs (AMD EPYC).", "r²SCAN+rVV10 relaxation in VASP, 6 runs (107 to 108 atoms): 422 to 1,215 s each on 16 vCPUs (AMD EPYC).", "r²SCAN response to a field in VASP, 3 runs (107 to 108 atoms): 2,079 to 2,727 s each on 16 vCPUs (AMD EPYC).", "r²SCAN+rVV10 force constants in VASP, 3 runs (107 to 108 atoms): 641 to 907 s each on 16 vCPUs (AMD EPYC).", "r²SCAN+rVV10 elastic constants in VASP, 6 runs (107 to 108 atoms): 747 to 1,265 s each on 16 vCPUs (AMD EPYC, Intel Xeon).", "HSE06 levels in VASP, 4 runs (107 to 108 atoms): 103 to 135 s each on 16 vCPUs (AMD EPYC).", "r²SCAN optical spectrum in VASP, 4 runs (107 to 108 atoms): 619 to 720 s each on 16 vCPUs (AMD EPYC).", "r²SCAN response to a field in VASP, with no result: 84 s on 16 vCPUs (AMD EPYC)."]}